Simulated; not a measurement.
{"formula": "Ca2CuSn2", "space_group": "C2/m", "property": "Mössbauer parameters", "of": {"nucleus": "119Sn"}, "method": {"name": "r²SCAN", "program": "dft", "known_error": "In our tests its isomer shifts missed 27 measured ones by 0.12 mm/s on average, and its splittings were typically a quarter off, and too large for tin(II)."}, "notes": ["The parameters are for atoms at rest. Velocities are for the γ ray of 23.87 keV. The splitting has the sign of eQVzz, for the excited level's tabulated quadrupole moment Q of −132 mb (Stone, IAEA, INDC(NDS)-0833, 2021). A site's number counts its element's sites in the structure's order.", "The isomer shift is against CaSnO₃ or SnO₂, from the density at the nucleus by a straight line that is fitted to the measured shifts of 27 sites. How well it ranks similar crystals hasn't been tested.", "Spin–orbit coupling is left out, which can move the gradients at and beside Sn. In our tests it moved some heavy elements' by next to nothing, and Bi's in Bi₂Se₃ by over half."], "structure": {"cell": {"a": 11.152, "b": 4.603, "c": 11.147, "beta": 117.8}, "sites": [["Ca", "4i", 0.0121, 0, 0.3348], ["Ca", "4i", 0.1853, 0, 0.1082], ["Cu", "4i", 0.2782, 0, 0.6508], ["Sn", "4i", 0.3486, 0, 0.4371], ["Sn", "4i", 0.4837, 0, 0.1227]], "relaxed_in": "r²SCAN", "starting_structure": "a calculated one from the Alexandria database"}, "values": {"sites": {"Sn1": {"isomer_shift_mm_per_s": 1.91, "quadrupole_splitting_mm_per_s": -1.36, "Vzz_1e21_V_per_m2": 16.2, "asymmetry": 0.3, "Vzz_axis": "along a"}, "Sn2": {"isomer_shift_mm_per_s": 1.91, "quadrupole_splitting_mm_per_s": -1.22, "Vzz_1e21_V_per_m2": 14.7, "asymmetry": 0.06, "Vzz_axis": "along c (towards a neighbouring Sn)"}}, "mean_isomer_shift_mm_per_s": 1.91}, "ground_state": {"method": "r²SCAN", "program": "dft", "energy_above_hull_meV_per_atom": 3, "magnetic_order": "none"}, "notes_on_the_results": {"notes": ["By Löwdin's projections, Sn1's valence shell holds 1.47 s and 3.26 p electrons, of which the p orbital along the axis of Vzz holds 0.91 electrons, and the two across it 1.17 each on average; Sn2's valence shell holds 1.43 s and 3.37 p electrons, of which the p orbital along the axis of Vzz holds 0.92 electrons, and the two across it 1.23 each on average. These counts move charge from anions to cations, so they compare only between sites with like neighbours, and to about 0.03 electron. In our tests such counts followed large changes of a gradient, but not always those of about 10%. In a few test crystals an s electron was worth about +3.6 mm/s of shift, and a p electron −0.4."]}, "run_times": {"this_property": ["r²SCAN single point with electric field gradients, 2 runs (10 atoms): 23 s (882 k-points) and 41 s (1,620 k-points) on 16 vCPUs (AMD EPYC).", "r²SCAN single point (10 atoms, 450 k-points): 21 s on 16 vCPUs (AMD EPYC).", "Together these used 23 vCPU-minutes."]}}